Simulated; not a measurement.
{"formula": "Ba3Sr3Sb2N2", "space_group": "P6_3/mmc", "property": "spin–orbit splittings at the band edges", "method": {"name": "r²SCAN with spin–orbit coupling", "program": "dft", "known_error": "In our tests on 11 semiconductors with no atom heavier than tellurium, r²SCAN's split-off energies were typically 5% under the measured ones (in Carrier and Wei, arXiv:cond-mat/0403409), while its gaps are usually too narrow, and its spin splittings have had only one test against measurement (Sakano et al., arXiv:1205.3005)."}, "notes": ["The bands, and so the gap, were made self-consistent with spin–orbit coupling, with no atom moved.", "The crystal has an inversion, which with time reversal keeps every level twofold, so no band's spins are split.", "The remaining notes are on the crystal's structure and ground state.", "Without spin–orbit coupling, a narrow gap in r²SCAN+rVV10 of a compound of Sb, Te, Hg or Tl can be too wide as well as too narrow."], "structure": {"cell": {"a": 7.428, "c": 12.553}, "sites": [["Ba", "6h", 0.8277, 0.6554, 0.25], ["Sr", "6g", 0.5, 0, 0], ["Sb", "2a", 0, 0, 0], ["Sb", "2c", "1/3", "2/3", 0.25], ["N", "4f", "1/3", "2/3", 0.6147]], "relaxed_in": "r²SCAN+rVV10", "starting_structure": "a calculated one from the Materials Project"}, "values": {"r²SCAN_gap_without_the_coupling_eV": 0.99, "r²SCAN_gap_with_the_coupling_eV": 0.94, "valence_top_at": "Γ", "conduction_bottom_at": "Γ", "valence_split_off_energy_eV": 0.26, "valence_spin_splitting_meV": 0, "valence_spin_splitting_coefficient_α_eV_Å": 0, "conduction_spin_splitting_meV": 0, "conduction_spin_splitting_coefficient_α_eV_Å": 0}, "ground_state": {"method": "r²SCAN+rVV10", "program": "dft", "energy_above_hull_meV_per_atom": 12, "magnetic_order": "none"}, "notes_on_the_results": {"notes": ["Without the coupling, the valence edge at Γ has three levels within 196 meV. With it, the second pair of levels there lies 143 meV lower than the first, and the third 366 meV lower. That fits one threefold level which the crystal field has split, with a split-off energy of 258 meV, though the levels' orbitals weren't examined.", "Without the coupling, the conduction edge isn't a threefold level that lies clear of the other bands, so it gets no split-off energy."]}, "run_times": {"this_property": ["r²SCAN single point, 2 runs (20 atoms): 14 s (18 k-points) and 14 s (75 k-points) on 4 vCPUs (Intel Xeon 6975P-C).", "r²SCAN single point with band energies, 2 runs (20 atoms, 75 k-points): 14 s (bands at 3 k-points) and 87 s (bands at 48 k-points) on 4 vCPUs (Intel Xeon).", "r²SCAN+SOC single point with band energies (20 atoms, 48 k-points, with a search for the band edges over many further k-points): 35 s on 16 vCPUs (AMD EPYC).", "Together these used 18 vCPU-minutes."]}}